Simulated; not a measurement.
{"molecule": "CoH(CO)3", "what": "How tricarbonylhydridocobalt ionises, takes up an electron and breaks into ions, in the gas", "formula": "C3HCoO3", "ligands": {"CO": "carbonyl"}, "about": "Each species is calculated as one molecule in vacuum, in its lowest form found. Molecules are chosen to fill series, and some have never been made.", "series": ["The ions of MH(CO)3, in the gas", "The ions of Co(CO)3X, in the gas", "The ions of CoH(CO)ₙ, in the gas", "Ions by the loss of H from MH(CO)3, in the gas", "Ions by the loss of X from Co(CO)3X, in the gas", "Ions by the loss of H from CoH(CO)ₙ, in the gas", "Ions by the loss of CO from MH(CO)3, in the gas", "Ions by the loss of CO from Co(CO)3X, in the gas", "Ions by the loss of CO from CoH(CO)ₙ, in the gas"], "method": {"program": "PySCF 2.15.1, with density fitting. Our own code converges most of its orbitals, by direct minimisation, moves the atoms, and does some of its sums in a faster order.", "structures": "Relaxed in ωB97X-D3(BJ) and def2-TZVP (def2-SVP on C and H past 12 atoms), with core potentials beyond Kr, and with diffuse s and p functions for an anion. Differences of its forces gave the harmonic vibrations. Hirshfeld's charges and spins rest on spherical, spin-restricted Hartree–Fock atoms in their ground configurations, with fractional fillings.", "search": "A neutral's shapes, conformers and spins were searched with the learned potential OrbMol-v2, and then with DFT. Each ion was relaxed in its likely spins, first in def2-SVP, from the neutral's structure, from forms that the potential proposed and, with up to 8 atoms, from stretched and bent ones. It's the lowest form that any start reached, even if its bonds changed. Other isomers weren't searched for, and may lie lower.", "energies": "Differences of single points on those structures, with all electrons and scalar relativity (X2C), in x2c-TZVPPall with diffuse s, p and d functions (on H, x2c-TZVPall with a diffuse s). Each electronic state is the lowest found in ωB97X-D3(BJ), and the other methods start from it. Open shells are unrestricted, and so is a singlet where that was found to lower it. The main method is ωB97M-V, whose VV10 term is added after convergence, and B2GP-PLYP is a double hybrid. Each species has the spin that is lowest in ωB97M-V, unless all three other functionals put another lower. PBE0, and r²SCAN more so, tend to spread a hole or an extra electron too widely, which makes such ions too stable. An anion counts only if it holds its electron, in ωB97M-V and at its own structure, since the energy of one that doesn't depends on the basis.", "CCSD(T)": "On BHandHLYP's determinant of the same state, in x2c-QZVPPall with diffuse s to f functions (on H, x2c-TZVPPall with diffuse s and p). The empty orbitals are cut to the natural ones with fillings over about 10⁻⁴, and MP2 adds the rest. The valence is correlated, with the outer core of groups 1 to 12 and the filled d shell of groups 13 and 14. It isn't extrapolated to a complete basis.", "shared_terms": "Every method's value includes the same spin–orbit shift, from two-component X2C with Boettger's screening, in a split-valence basis, with 30% exact and 70% non-collinear Slater exchange, whose spin part is scaled where a transition metal's spin would otherwise change. In tests that scaling itself lowered a state by up to 0.14 eV (2% of an ionisation energy), and which states had it isn't recorded. The shift can also miss much of a degenerate level's lowering, which matters most in small radicals of heavy metals. Adiabatic values and thresholds are for 0 K, with the same unscaled zero-point energies. Vertical ones have none. An affinity is positive where the anion lies below the neutral.", "neutrals_whose_search_was_refined_in_PBE0-D3(BJ)_in_dft": ["CoH(CO)3", "Co(CO)3", "CoH(CO)2", "CO"]}, "checks_against_measurements": ["On 24 measured vertical ionisation energies of transition metals' compounds (d⁰ and d¹⁰ halides and oxides, metallocenes and two carbonyls), ωB97M-V is off by a mean of 0.22 eV (2.3%), which passes the limit of 5% that was set beforehand, as do its trends. It had no case like this one, so this counts as unchecked.", "On 23 measured adiabatic ionisation energies of transition metals' compounds (small oxides, carbonyls, Cp compounds and three monofluorides), ωB97M-V is off by a mean of 0.22 eV (2.9%), which passes the limit of 5% that was set beforehand, as do its trends. It had no case like this one, so this counts as unchecked.", "On 36 measured adiabatic electron affinities of transition metals' compounds (mostly oxides and carbonyls, with only two halides), ωB97M-V is off by a mean of 0.20 eV (9.8%), which passes the limit of 12% that was set beforehand, as do its trends. It had no case like this one, so this counts as unchecked.", "On 14 measured vertical detachment energies (two thirds of them of metal halides' closed-shell anions), ωB97M-V is off by a mean of 0.13 eV (2.7%), but that is too few to judge. It gave no value for 1 more. Its mean signed error is -2.0%, and its largest is 0.22 eV. Its differences between related molecules are 17% off, and 5 of the 5 that are clearly not zero have the right sign. The other methods' mean errors are PBE0-D3(BJ) 11.1% on 14, r²SCAN-D4 15.0% on 14, B2GP-PLYP-D3(BJ) 5.4% on 14, CCSD(T) 1.2% on 14.", "On 16 measured thresholds of dissociative ionisation (of halomethanes, three hydrides and three carbonyls), ωB97M-V is off by a mean of 0.25 eV (2.1%), which passes the limit of 3% that was set beforehand, as do its trends. It had no case like this one, so this counts as unchecked.", "Vertical affinities and the other thresholds have no check of their own."], "check_of_the_search": "120 of these molecules, of up to 25 atoms, were drawn at random and calculated again from other starts, with twice the search. Of 63 main-group ones, 59 kept their ionisation energies and adiabatic affinity within 0.05 eV (about 0.5% of an ionisation energy), and in 1 a value changed by over 0.2 eV or only one search found the ion. Of 57 with a transition metal, 54 kept their ionisation energies and adiabatic affinity within 0.05 eV (about 0.5% of an ionisation energy), and in none a value changed by over 0.2 eV or only one search found the ion.", "check_in_a_second_code": "Psi4 1.11 repeated ωB97M-V's single points for 56 small molecules drawn at random, from its own first guess and with no search for the electronic state. Of 99 adiabatic ionisation energies and affinities, 88 agree within 0.02 eV (about 0.2% of an ionisation energy, or 1% of an affinity), and 9 differ by over 0.1 eV. In 8 of those Psi4's total energies are the higher, as they would be if it stopped in a higher state. The median difference is 0.3 meV. ", "doubts": ["Some of these results are doubtful; see the notes after them."], "ionisation": {"vertical_ionisation_energy": {"eV": {"ωB97M-V": 7.49, "PBE0-D3(BJ)": 7.63, "r²SCAN-D4": 7.98, "B2GP-PLYP-D3(BJ)": 8.61, "CCSD(T)": 7.96}, "agreement": "They agree on its sign, and span 1.12 eV (15% of ωB97M-V's).", "of_which_eV": {"spin–orbit": 0.0}}, "adiabatic_ionisation_energy": {"eV": {"ωB97M-V": 7.19, "PBE0-D3(BJ)": 7.47, "r²SCAN-D4": 7.96, "B2GP-PLYP-D3(BJ)": 8.6, "CCSD(T)": 7.82}, "agreement": "They agree on its sign, and span 1.41 eV (20% of ωB97M-V's).", "of_which_eV": {"zero-point": 0.01, "spin–orbit": 0.0}}, "the_ion's_relaxation_from_the_neutral's_structure_in_ωB97M-V_eV": -0.32, "the_orbital_that_is_emptied_in_ωB97M-V": {"percent_on": {"Co 3d": 89, "Co 4s": 10}, "rms_radius_Å": 0.9, "without_that_electron_it_is_a": "doublet"}}, "attachment": {"vertical_electron_affinity": {"eV": {"ωB97M-V": 0.95, "PBE0-D3(BJ)": 1.16, "r²SCAN-D4": 1.31, "B2GP-PLYP-D3(BJ)": 0.71, "CCSD(T)": 1.0}, "agreement": "They agree on its sign, and span 0.60 eV (63% of ωB97M-V's).", "of_which_eV": {"spin–orbit": 0.0}}, "adiabatic_electron_affinity": {"eV": {"ωB97M-V": 1.56, "PBE0-D3(BJ)": 1.76, "r²SCAN-D4": 2.13, "B2GP-PLYP-D3(BJ)": 0.69, "CCSD(T)": 1.66}, "agreement": "They agree on its sign, and span 1.44 eV (92% of ωB97M-V's).", "of_which_eV": {"zero-point": 0.04, "spin–orbit": 0.0}}, "anion's_vertical_detachment_energy": {"eV": {"ωB97M-V": 2.25, "PBE0-D3(BJ)": 2.49, "r²SCAN-D4": 2.62, "B2GP-PLYP-D3(BJ)": 1.29, "CCSD(T)": 2.16}, "agreement": "They agree on its sign, and span 1.33 eV (59% of ωB97M-V's).", "of_which_eV": {"spin–orbit": 0.0}}, "the_ion's_relaxation_from_the_neutral's_structure_in_ωB97M-V_eV": -0.57, "the_extra_electron's_orbital_in_the_relaxed_anion_in_ωB97M-V": {"percent_on": {"Co 3d": 36, "C 2p": 28, "H 1s": 15, "O 2p": 11, "Co 4s": 5, "beyond the free atoms' filled and partly filled shells": 5}, "rms_radius_Å": 1.8, "without_that_electron_it_is_a": "singlet"}}, "breaking": {"a_threshold_is": "The least energy that an electron has to bring, for two parts at rest in their lowest forms. An ion can appear later than that, since no barrier or rate of breaking is calculated, and attachment happens only at the molecule's resonances, which aren't calculated either. A negative threshold means that the step gives out energy. To break a bond into neutrals or an ion pair, an electron usually has to excite the molecule first, which can take several eV more than the energy given. Only the breaks that are listed were calculated, and another, such as one within a ligand or the loss of H2 or HX, may need less.", "breaks": [{"parts": [{"species": "Co(CO)3", "name": "tricarbonylcobalt", "spins": {"Co(CO)3": "doublet", "Co(CO)3⁺": "triplet", "Co(CO)3⁻": "singlet"}, "in_ωB97M-V_eV": {"adiabatic ionisation energy": 6.86, "adiabatic electron affinity": 1.27}}, {"species": "H", "name": "hydrogen atom", "spins": {"H": "doublet", "H⁺": "singlet", "H⁻": "singlet"}, "in_ωB97M-V_eV": {"adiabatic ionisation energy": 13.45, "adiabatic electron affinity": 0.76}}], "thresholds": [{"bond dissociation energy at 0 K": "CoH(CO)3 → Co(CO)3 + H", "eV": {"ωB97M-V": 2.22, "PBE0-D3(BJ)": 2.15, "r²SCAN-D4": 2.37, "B2GP-PLYP-D3(BJ)": 3.47, "CCSD(T)": 2.66}, "agreement": "They agree on its sign, and span 1.32 eV (59% of ωB97M-V's).", "of_which_eV": {"zero-point": -0.23, "spin–orbit": 0.0}}, {"dissociative ionisation": "e⁻ + CoH(CO)3 → Co(CO)3⁺ + H + 2 e⁻", "eV": {"ωB97M-V": 9.08, "PBE0-D3(BJ)": 9.36, "r²SCAN-D4": 10.18, "B2GP-PLYP-D3(BJ)": 10.46, "CCSD(T)": 9.97}, "agreement": "They agree on its sign, and span 1.38 eV (15% of ωB97M-V's).", "of_which_eV": {"zero-point": -0.25, "spin–orbit": 0.0}, "dissociation_energy_of_CoH(CO)3⁺_into_these_in_ωB97M-V_eV": 1.89}, {"dissociative ionisation": "e⁻ + CoH(CO)3 → Co(CO)3 + H⁺ + 2 e⁻", "eV": {"ωB97M-V": 15.67, "PBE0-D3(BJ)": 15.79, "r²SCAN-D4": 15.98, "B2GP-PLYP-D3(BJ)": 17.05, "CCSD(T)": 16.27}, "agreement": "They agree on its sign, and span 1.38 eV (9% of ωB97M-V's).", "of_which_eV": {"zero-point": -0.23, "spin–orbit": 0.0}, "dissociation_energy_of_CoH(CO)3⁺_into_these_in_ωB97M-V_eV": 8.49}, {"dissociative attachment": "e⁻ + CoH(CO)3 → Co(CO)3⁻ + H", "eV": {"ωB97M-V": 0.95, "PBE0-D3(BJ)": 0.62, "r²SCAN-D4": 0.26, "B2GP-PLYP-D3(BJ)": -1.5, "CCSD(T)": 0.44}, "agreement": "They disagree on its sign, and span 2.45 eV (258% of ωB97M-V's).", "of_which_eV": {"zero-point": -0.23, "spin–orbit": 0.0}, "dissociation_energy_of_CoH(CO)3⁻_into_these_in_ωB97M-V_eV": 2.51}, {"dissociative attachment": "e⁻ + CoH(CO)3 → Co(CO)3 + H⁻", "eV": {"ωB97M-V": 1.46, "PBE0-D3(BJ)": 1.57, "r²SCAN-D4": 1.69, "B2GP-PLYP-D3(BJ)": 2.97, "CCSD(T)": 1.94}, "agreement": "They agree on its sign, and span 1.51 eV (103% of ωB97M-V's).", "of_which_eV": {"zero-point": -0.23, "spin–orbit": 0.0}, "dissociation_energy_of_CoH(CO)3⁻_into_these_in_ωB97M-V_eV": 3.02}, {"ion pair": "e⁻ + CoH(CO)3 → Co(CO)3⁺ + H⁻ + e⁻", "eV": {"ωB97M-V": 8.32, "PBE0-D3(BJ)": 8.78, "r²SCAN-D4": 9.5, "B2GP-PLYP-D3(BJ)": 9.96, "CCSD(T)": 9.24}, "agreement": "They agree on its sign, and span 1.64 eV (20% of ωB97M-V's).", "of_which_eV": {"zero-point": -0.25, "spin–orbit": 0.0}}]}, {"parts": [{"species": "CoH(CO)2", "name": "dicarbonylhydridocobalt", "spins": {"CoH(CO)2": "triplet", "CoH(CO)2⁺": "doublet", "CoH(CO)2⁻": "doublet"}, "in_ωB97M-V_eV": {"adiabatic ionisation energy": 7.42, "adiabatic electron affinity": 1.17}}, {"species": "CO", "name": "carbon monoxide", "spins": {"CO": "singlet", "CO⁺": "doublet"}, "in_ωB97M-V_eV": {"adiabatic ionisation energy": 14.21}, "notes": ["No form of CO⁻ was found that holds its electron and lies less than 1 eV above CO, in ωB97X-D3(BJ) and without zero-point energy."]}], "thresholds": [{"bond dissociation energy at 0 K": "CoH(CO)3 → CoH(CO)2 + CO", "eV": {"ωB97M-V": 1.11, "PBE0-D3(BJ)": 1.42, "r²SCAN-D4": 1.92, "B2GP-PLYP-D3(BJ)": 2.54, "CCSD(T)": 1.91}, "agreement": "They agree on its sign, and span 1.43 eV (129% of ωB97M-V's).", "of_which_eV": {"zero-point": -0.17, "spin–orbit": 0.0}}, {"dissociative ionisation": "e⁻ + CoH(CO)3 → CoH(CO)2⁺ + CO + 2 e⁻", "eV": {"ωB97M-V": 8.54, "PBE0-D3(BJ)": 9.03, "r²SCAN-D4": 9.7, "B2GP-PLYP-D3(BJ)": 10.19, "CCSD(T)": 9.3}, "agreement": "They agree on its sign, and span 1.65 eV (19% of ωB97M-V's).", "of_which_eV": {"zero-point": -0.11, "spin–orbit": 0.0}, "dissociation_energy_of_CoH(CO)3⁺_into_these_in_ωB97M-V_eV": 1.35}, {"dissociative ionisation": "e⁻ + CoH(CO)3 → CoH(CO)2 + CO⁺ + 2 e⁻", "eV": {"ωB97M-V": 15.33, "PBE0-D3(BJ)": 15.39, "r²SCAN-D4": 15.75, "B2GP-PLYP-D3(BJ)": 16.57, "CCSD(T)": 15.9}, "agreement": "They agree on its sign, and span 1.24 eV (8% of ωB97M-V's).", "of_which_eV": {"zero-point": -0.16, "spin–orbit": 0.0}, "dissociation_energy_of_CoH(CO)3⁺_into_these_in_ωB97M-V_eV": 8.14}, {"dissociative attachment": "e⁻ + CoH(CO)3 → CoH(CO)2⁻ + CO", "eV": {"ωB97M-V": -0.05, "PBE0-D3(BJ)": 0.08, "r²SCAN-D4": 0.19, "B2GP-PLYP-D3(BJ)": 2.08, "CCSD(T)": 0.41}, "agreement": "They leave its sign open, as one is within 0.05 eV of zero, and span 2.13 eV.", "of_which_eV": {"zero-point": -0.19, "spin–orbit": -0.01}, "dissociation_energy_of_CoH(CO)3⁻_into_these_in_ωB97M-V_eV": 1.51}, {"ion pair": "e⁻ + CoH(CO)3 → CoH(CO)2⁻ + CO⁺ + e⁻", "eV": {"ωB97M-V": 14.16, "PBE0-D3(BJ)": 14.05, "r²SCAN-D4": 14.03, "B2GP-PLYP-D3(BJ)": 16.11, "CCSD(T)": 14.41}, "agreement": "They agree on its sign, and span 2.08 eV (15% of ωB97M-V's).", "of_which_eV": {"zero-point": -0.18, "spin–orbit": -0.01}}]}], "notes": ["In ωB97M-V the lowest dissociative ionisation here is e⁻ + CoH(CO)3 → CoH(CO)2⁺ + CO + 2 e⁻, at 8.54 eV. It's the lowest in the other methods too.", "In ωB97M-V the lowest dissociative attachment here is e⁻ + CoH(CO)3 → CoH(CO)2⁻ + CO, at -0.05 eV. Another is lower in B2GP-PLYP-D3(BJ)."]}, "structures": [{"species": "CoH(CO)3", "spin": "singlet", "in_ωB97X-D3(BJ)": {"parts": [{"part": "Co", "count": 1, "Hirshfeld_charge_e": -0.05}, {"part": "H", "count": 1, "distances_Å": {"Co–H": 1.504}, "Hirshfeld_charge_e": -0.05}, {"part": "CO", "count": 3, "distances_Å": {"Co–C": 1.79}, "Hirshfeld_charge_e": 0.02}], "angles_degrees": {"C–Co–C": [101, 158], "C–Co–H": [79, 180]}, "zero_point_energy_eV": 0.871, "harmonic_wavenumbers_cm⁻¹": "26 88 89 257 344 367 436 455 459 480 593 594 605 781 1957 2144 2154 2223", "atoms_Å": "Co 0.000 0.000 0.000; H 1.471 -0.199 -0.247; C -1.750 0.232 0.293; O -2.861 0.376 0.479; C 0.114 0.402 -1.732; O 0.265 0.639 -2.831; C 0.551 -0.517 1.614; O 0.973 -0.856 2.610"}}, {"species": "CoH(CO)3⁺", "spin": "doublet", "⟨S²⟩_in_ωB97M-V": 0.77, "spins_relaxed": ["doublet", "quartet"], "starts_relaxed": {"by the learned potential": 38, "by DFT": 10}, "in_ωB97X-D3(BJ)": {"parts": [{"part": "Co", "count": 1, "Hirshfeld_charge_e": 0.28, "Hirshfeld_spin": 1.08}, {"part": "H", "count": 1, "distances_Å": {"Co–H": 1.475}, "Hirshfeld_charge_e": 0.01, "Hirshfeld_spin": -0.05}, {"part": "CO", "count": 1, "distances_Å": {"Co–C": 1.952}, "Hirshfeld_charge_e": 0.24, "Hirshfeld_spin": -0.01}, {"part": "CO", "count": 2, "distances_Å": {"Co–C": 1.872}, "Hirshfeld_charge_e": 0.23, "Hirshfeld_spin": -0.01}], "angles_degrees": {"C–Co–C": [101, 158], "C–Co–H": [79, 180]}, "zero_point_energy_eV": 0.885, "harmonic_wavenumbers_cm⁻¹": "85 94 94 274 322 332 332 384 396 475 491 520 651 846 2040 2297 2311 2332", "atoms_Å": "Co 0.000 0.000 0.000; H 1.420 -0.307 -0.252; C -1.879 0.407 0.336; O -2.954 0.640 0.531; C 0.136 0.406 -1.823; O 0.287 0.628 -2.908; C 0.551 -0.557 1.700; O 0.945 -0.901 2.688"}}, {"species": "CoH(CO)3⁻", "spin": "doublet", "⟨S²⟩_in_ωB97M-V": 0.78, "starts_relaxed": {"by the learned potential": 18, "by DFT": 9}, "in_ωB97X-D3(BJ)": {"parts": [{"part": "Co", "count": 1, "Hirshfeld_charge_e": -0.2, "Hirshfeld_spin": 0.77}, {"part": "H", "count": 1, "distances_Å": {"Co–H": 1.528}, "Hirshfeld_charge_e": -0.11, "Hirshfeld_spin": 0.0}, {"part": "CO", "count": 3, "distances_Å": {"Co–C": 1.765}, "Hirshfeld_charge_e": -0.23, "Hirshfeld_spin": 0.08}], "angles_degrees": {"C–Co–C": [120], "C–Co–H": [89]}, "zero_point_energy_eV": 0.83, "harmonic_wavenumbers_cm⁻¹": "67 68 91 322 324 370 456 542 542 549 550 578 628 629 1662 1969 1969 2069", "atoms_Å": "Co 0.000 0.000 0.000; H 1.000 -0.579 -0.999; C -0.850 0.784 -1.334; O -1.321 1.245 -2.286; C 1.326 0.831 0.817; O 2.272 1.324 1.267; C -0.440 -1.640 0.482; O -0.644 -2.756 0.713"}}], "notes_on_the_results": {"doubts": ["ωB97M-V is 0.93 eV from CCSD(T) for e⁻ + CoH(CO)3 → Co(CO)3⁺ + H⁻ + e⁻ (and over 0.35 eV for the vertical ionisation energy, the adiabatic ionisation energy and 9 more thresholds), so the main value is unsure.", "CCSD(T) is unsure, since its triples move it by 1.16 eV for e⁻ + CoH(CO)3 → Co(CO)3⁺ + H⁻ + e⁻ (and over 0.6 eV for the vertical ionisation energy, the adiabatic ionisation energy and 5 more thresholds).", "The double hybrid lies 1.95 eV outside the other functionals' range for e⁻ + CoH(CO)3 → CoH(CO)2⁻ + CO⁺ + e⁻ (and over 0.6 eV for the vertical ionisation energy, the adiabatic ionisation energy, the adiabatic electron affinity, the anion's vertical detachment energy and 7 more thresholds). Either side may be wrong, as where one determinant describes a species badly.", "In the reference determinant of CCSD(T), CoH(CO)3⁻ is a mixture of spins (⟨S²⟩ is 1.02, against 0.75 for a pure doublet), which makes CCSD(T) and B2GP-PLYP-D3(BJ) less sure.", "In the reference determinant of CCSD(T), Co(CO)3 is a mixture of spins (⟨S²⟩ is 1.08, against 0.75 for a pure doublet), which makes CCSD(T) and B2GP-PLYP-D3(BJ) less sure.", "In the reference determinant of B2GP-PLYP-D3(BJ), CoH(CO)2⁺ is a mixture of spins (⟨S²⟩ is 0.93, against 0.75 for a pure doublet), which makes B2GP-PLYP-D3(BJ) less sure.", "In the reference determinant of CCSD(T), CoH(CO)2⁻ is a mixture of spins (⟨S²⟩ is 1.30, against 0.75 for a pure doublet), which makes CCSD(T) and B2GP-PLYP-D3(BJ) less sure.", "In the reference determinant of B2GP-PLYP-D3(BJ), CoH(CO)3⁻ at the neutral's structure is a mixture of spins (⟨S²⟩ is 1.07, against 0.75 for a pure doublet), which makes B2GP-PLYP-D3(BJ) less sure."]}, "run_times": ["ωB97X-D3(BJ) relaxations of a neutral species, with its vibrations, and its single points in four functionals and with spin–orbit coupling, and its ions at that structure, its Hartree–Fock orbitals and its dipole in small fields, in PySCF, 2 runs (7 to 8 atoms): 695 to 992 s each on 8 vCPUs (AMD EPYC).", "CCSD(T) in a quadruple-zeta basis, in PySCF, 12 runs (7 to 8 atoms): 426 to 2,765 s each on 32 vCPUs (AMD EPYC, Intel Xeon).", "search over the ions' shapes, conformers and spins, with the learned potential OrbMol-v2, 3 runs (6 to 8 atoms): 33 to 48 s each on 4 vCPUs (AMD EPYC, Intel Xeon).", "ωB97X-D3(BJ) relaxations of a cation, with its vibrations, and its single points in four functionals and with spin–orbit coupling, in PySCF, 2 runs (7 to 8 atoms): 854 to 1,321 s each on 8 vCPUs (AMD EPYC).", "ωB97X-D3(BJ) relaxations of an anion, with its vibrations, and its single points in four functionals and with spin–orbit coupling, in PySCF, 2 runs (7 to 8 atoms): 1,080 to 1,098 s each on 8 vCPUs (AMD EPYC).", "ωB97X-D3(BJ) relaxations of a neutral species, with its vibrations, and its single points in four functionals and with spin–orbit coupling, and its ions at that structure, its Hartree–Fock orbitals and its dipole in small fields, in PySCF, 3 runs (1 to 6 atoms): 6 to 1,749 s each on 4 vCPUs (AMD EPYC).", "CCSD(T) in a quadruple-zeta basis, in PySCF, 5 runs (1 to 2 atoms): 4 to 11 s each on 4 vCPUs (AMD EPYC).", "ωB97X-D3(BJ) relaxations of a cation, with its vibrations, and its single points in four functionals and with spin–orbit coupling, in PySCF, 3 runs (1 to 6 atoms): 4 to 1,562 s each on 4 vCPUs (AMD EPYC).", "ωB97X-D3(BJ) relaxations of an anion, with its vibrations, and its single points in four functionals and with spin–orbit coupling, in PySCF, 2 runs (1 to 6 atoms): 4 to 1,496 s each on 4 vCPUs (AMD EPYC).", "CCSD(T) in a quadruple-zeta basis, in PySCF, 6 runs (6 atoms): 508 to 1,303 s each on 16 vCPUs (AMD EPYC, Intel Xeon).", "ωB97X-D3(BJ) relaxations of an anion, in PySCF (2 atoms): 14 s on 4 vCPUs (AMD EPYC)."]}